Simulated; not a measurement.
{"formula": "Li2ZrF6", "space_group": "P-31m", "property": "relaxed structure and ground state", "method": {"name": "HSEsol", "program": "dft", "in_general": "The crystal is relaxed with density functional theory in a plane-wave PAW code, using HSEsol, a hybrid of PBEsol with a quarter of exact exchange at short range, with spin. DFT starts from a learned potential's guess (PET-MAD or PET-OMat) where that lies near the starting structure, and from the starting structure too where the guess goes far. A few collinear magnetic orders are tried wherever a moment survives, and the relaxation keeps the starting symmetry unless such an order lowers it. All this is at 0 K, for perfectly ordered crystals, without zero-point energy, spin–orbit coupling, a Hubbard U or long-range dispersion forces. Here r²SCAN relaxes each crystal first and searches its magnetic orders. HSEsol then relaxes it again on a coarser k-mesh, and its energy is corrected to the usual mesh by the change that r²SCAN shows between the two. In HSE06, where we tested it, that leaves an error of about 2 meV per atom in an insulator, and up to 20 in a metal. Where both functionals give a crystal no moments and a gap of over 0.15 eV, and r²SCAN shows that the coarser mesh displaces its structure, that is corrected in the same way.", "caveats": ["HSEsol keeps HSE06's screening length, which HSE06's authors chose partly by its agreement with 13 solids' measured band gaps, and this crystal may have been among them."]}, "values": {"volume_Å3_per_atom": 10.81, "density_g_per_cm3": 3.74, "formation_energy_eV_per_atom": -3.599, "band_gap_eV": 9.2, "least_direct_gap_eV": 9.29, "magnetic_order": "none"}, "structure": {"cell": {"a": 4.933, "c": 4.616}, "sites": [["Li", "2c", "1/3", "2/3", 0], ["Zr", "1b", 0, 0, 0.5], ["F", "6k", 0.3285, 0, 0.2437]], "relaxed_in": "HSEsol", "starting_structure": "a measured one from the Crystallography Open Database", "before_relaxation": {"space_group": "P-31m", "cell": {"a": 4.973, "c": 4.658}, "sites": [["Li", "2c", "1/3", "2/3", 0], ["Zr", "1b", 0, 0, 0.5], ["F", "6k", 0.3276, 0, 0.245]]}}, "measured": ["Measured at an unlisted temperature: a = 4.973 Å and c = 4.658 Å (Brunton, Acta Crystallographica B 29, 2294, 1973; COD 2106851). The relaxed volume is 2.5% smaller. In the measured cell, the relaxed fractional coordinates put every atom within 0.01 Å of its measured place."], "notes_on_the_results": {"notes": ["Relaxed Li₂ZrF₆: space group P-31m, 9 atoms in the primitive cell, 10.81 Å³ per atom, 3.74 g/cm³", "Neighbours: Li has 6 F at 2.00 Å [LiF₆ octahedron]. Zr has 6 F at 2.01 Å [ZrF₆ octahedron]. F has 2 Li at 2.00 Å and 1 Zr at 2.01 Å. The shortest Li–Li distance is 2.85 Å and Li–Zr 3.67 Å.", "Formation energy: −3.599 eV per atom, from bcc Li (space group Im-3m), ω-Zr (space group P6/mmm; HSEsol puts this form 12 meV per atom lower than hcp Zr) and F₂ molecules.", "Magnetism: no moments.", "r²SCAN had relaxed the crystal to 10.95 Å³ per atom.", "Band gap (HSEsol): 9.20 eV, indirect, from Γ to M. The least direct gap is 9.29 eV, at a point near k = (0.44, 0, 0). On this structure r²SCAN's gap is 7.71 eV, and its least direct gap is 7.78 eV. Here k is in the reciprocal axes of the conventional cell."]}, "run_times": {"this_calculation": ["r²SCAN single point, 4 runs (9 atoms): from 3 s (4×4×4 k-mesh) to 5 s (8×8×8 k-mesh) on 4 vCPUs (AMD EPYC), summing to 17 s.", "r²SCAN relaxation (9 atoms, 5×5×5 k-mesh, 5 steps): 5 s on 4 vCPUs (AMD EPYC).", "HSEsol relaxation (9 atoms, 4×4×4 k-mesh, 4 steps): 21 s on 16 vCPUs (AMD EPYC).", "r²SCAN single point with band energies, 3 runs (9 atoms, 5×5×5 k-mesh): from 4 s (bands at 49 k-points) to 5 s (bands at 106 k-points) on 4 vCPUs (AMD EPYC), summing to 13 s.", "HSEsol single point with band energies (9 atoms, 4×4×4 k-mesh, bands at 3 k-points): 8 s on 16 vCPUs (AMD EPYC).", "Together these used 10 vCPU-minutes."]}}